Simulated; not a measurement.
{"formula": "TaRu", "space_group": "Pm-3m", "property": "surface energy and work function", "of": {"face": "(1 1 1)", "terminations": ["Ru, with Ta at 0.91 Å beneath it as cut", "Ta, with Ru at 0.91 Å beneath it as cut"]}, "method": {"name": "r²SCAN on a slab", "program": "dft", "known_error": "In our r²SCAN tests on four faces of Fe and Ni, work functions were 0.25 to 1.0 eV too low, and Fe's mean surface energy matched measurement; other magnets' are untested."}, "notes": ["The slab was started in the crystal's magnetic order, and no other was tried at the face.", "The surface stress is rough: in our test on one face of a metal, it went from 0.8 to 1.9 N/m with the mesh and the thickness.", "The moments are sizes, for each element's outermost atoms, however deep those lie. Each is within a sphere whose radius is about 0.4 of its atom's shortest bond, so a change in that bond at the face changes the value by that alone.", "The cut breaks 34.7 Ta–Ru (2.74 Å), 17.3 Ru–Ru (3.16 Å) and 17.3 Ta–Ta (3.16 Å) bonds per nm², for the two new faces together.", "The slab's two sides differ, so its energy and stress are their means, and any pair of numbers is in the order of the terminations.", "The slab is bare and stoichiometric. A learned potential (PET-OMat) chose its cut and starting positions, from which r²SCAN relaxed it, with its middle held. A reconstruction may have been missed, and no other thickness was tried.", "The values leave out spin–orbit coupling.", "The remaining notes are on the crystal's structure and ground state.", "A real form can lie above another if it is made at high pressure or temperature. DFT can also misrank two forms, as r²SCAN puts rutile above anatase, and hcp Co above bcc.", "The magnetic orders were compared without spin–orbit coupling, which is strong on Ru, and can change which is lowest.", "r²SCAN can give a metal moments that are too large, or that the real one lacks, and can choose the wrong order."], "caution": "Some of these results are doubtful; see the notes after them.", "values": {"mean_surface_energy_J_per_m2": 2.46, "work_function_eV": [4.56, 3.0], "mean_tensile_surface_stress_averaged_over_directions_N_per_m": 2.2, "outer_atoms_move_out_from_slab_middle_A": [{"Ru": -0.31}, {"Ta": -0.27}], "moment_within_spheres_of_topmost_atoms_μB": [{"Ru": 0.02}, {"Ru": 0.0}], "their_moment_within_spheres_in_the_crystal_μB": [{"Ru": 0.51}, {"Ru": 0.51}]}, "structure": {"cell": {"a": 3.16}, "sites": [["Ta", "1a", 0, 0, 0], ["Ru", "1b", 0.5, 0.5, 0.5]], "relaxed_in": "r²SCAN", "starting_structure": "a calculated one from the Materials Project", "slab": {"atoms": 14, "thickness_A": 12.8, "surface_cell": {"a": 4.47, "b": 4.47, "gamma": 60.0}}}, "ground_state": {"method": "r²SCAN", "program": "dft", "energy_above_hull_meV_per_atom": 98, "magnetic_order": "ferromagnetic"}, "notes_on_the_results": {"notes": ["Another cut of this face, which the learned potential puts about as low or lower, wasn't calculated to the end or failed a check.", "The remaining notes are on the crystal's structure and ground state.", "The crystal lies 98 meV per atom above another structure of this formula, one from our own calculations in space group P2/m."]}, "run_times": {"this_property": ["The learned potential PET-OMat, first guess at the structure, which DFT may not use (2 atoms): 11 s on 4 vCPUs (AMD EPYC).", "The learned potential PET-OMat, screening and relaxations of candidate slabs, 3 runs (at most 96 atoms): from 20 s (1 face) to 39 s (7 faces) on 16 vCPUs (AMD EPYC), summing to 79 s.", "r²SCAN relaxation in a fixed cell, 9 runs (spin-polarised, cell with vacuum): from 25 s (14 atoms, 108 k-points, 4 steps) to 2.0 min (28 atoms, 45 k-points, 8 steps) on 16 vCPUs (AMD EPYC), summing to 7.4 min.", "r²SCAN single point, 5 runs (cell with vacuum): from 24 s (10 atoms, 324 k-points, spin-polarised) to 47 s (20 atoms, 169 k-points, spin-polarised) on 16 vCPUs (AMD EPYC), summing to 2.8 min.", "r²SCAN single point, 5 runs (spin-polarised): from 16 s (4 atoms, 3,549 k-points) to 99 s (4 atoms, 3,276 k-points) on 4 vCPUs (AMD EPYC), summing to 3.9 min.", "Together these used 3.3 vCPU-hours.", "These runs were for 5 cuts of its faces together."]}}